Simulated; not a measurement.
{"formula": "C28H28Cl6Fe2N4O2S2", "space_group": "P-1", "property": "relaxed structure and formation energy", "method": {"name": "r²SCAN+rVV10", "program": "dft", "known_error": "On molecular and organic crystals with hydrogen in our tests, none with a Hubbard U, it put 14 formation energies 0.1 eV per atom below their measured enthalpies, and made volumes 5% too small, on average. Its competing phases and elements may have used any of our builds. Put on one zero, their energies agreed within 0.13 meV per atom in nine of ten, but about one magnetic run in fifty ended in another state."}, "notes": ["The hull is built from a list of measured and predicted phases of these elements, in the same method. Most of those were relaxed by a learned potential and then loosely by DFT, which in a few left the potential's cell as it was.", "In our tests the cohesive energies of 22 transition metals missed by 0.4 eV per atom on average, and a compound carries its elements' errors in proportion.", "The formation energy leaves out zero-point energy, which matters with so much hydrogen, and in our tests those of compounds rich in N–H bonds lay 0.06 to 0.19 eV per atom below their measured enthalpies.", "The cohesive energy is relative to free atoms, and not to free molecules.", "An organic compound can lie far above the hull and still keep, since its bonds change only over high barriers.", "The groups are judged by their atoms' distances, and leave out bonds to metals.", "A label such as N1 counts that element's sites, in the structure's order.", "Our list of phases has no other structure of this formula, so none was compared.", "In a crystal of molecules, the gap in r²SCAN+rVV10 was typically 35 to 45% narrower than by G₀W₀ in our tests."], "values": {"formation_energy_eV_per_atom": -0.115, "energy_above_hull_meV_per_atom": 320, "cohesive_energy_eV_per_atom": 4.7, "band_gap_eV": 2.41, "gap_is_direct": true, "least_direct_gap_eV": 2.41, "density_g_per_cm3": 1.77, "volume_Å3_per_atom": 10.97, "magnetic_order": "none", "covalent_groups_of_non_metals_per_formula_unit": {"C16H16N4O2S2": 1, "C5H5": 2, "CHCl3": 2}, "dimensions_of_bonding": 0, "is_polar": false, "nearest_neighbours_Å": {"N–H": 1.02, "H–C": 1.08, "C–O": 1.23, "N–C": 1.33, "C–C": 1.42, "C–S": 1.68, "C–Cl": 1.77, "Fe–C": 2.01}, "neighbours": {"N1 and N2": "1 H at 1.02 Å and 2 C at 1.33 to 1.44 Å (C–N–C 124 to 126°)", "H1, H2, H3, H4, H7, H8, H9, H10, H11, H12, H13 and H14": "1 C at 1.08 to 1.10 Å", "H5": "1 N at 1.02 Å, facing 1 S at 2.57 Å (N–H···S 145°)", "H6": "1 N at 1.02 Å, facing 1 O at 1.77 Å (N–H···O 136°)", "Fe": "10 C at 2.01 to 2.04 Å", "C1": "2 H at 1.10 Å (107° apart), 1 N at 1.44 Å and 1 C at 1.52 Å (N–C–C 108°)", "C2": "2 N at 1.33 and 1.39 Å (116° apart) and 1 S at 1.68 Å", "C3, C4, C5, C6, C7, C9, C11, C12 and C14": "1 H at 1.08 Å, 2 C at 1.42 to 1.44 Å (C–C–C 108 to 109°) and 1 Fe at 2.02 to 2.04 Å", "C8": "1 H at 1.09 Å and 3 Cl (2 at 1.77 and 1 at 1.78 Å)", "C10": "1 O at 1.23 Å, 1 N at 1.38 Å and 1 C at 1.46 Å", "C13": "3 C (2 at 1.44 and 1 at 1.46 Å) and 1 Fe at 2.01 Å", "O": "1 C at 1.23 Å", "S": "1 C at 1.68 Å", "Cl1, Cl2 and Cl3": "1 C at 1.77 to 1.78 Å"}, "lowest_mixture_of_other_formulas": [{"formula": "C", "share_of_atoms": 0.361}, {"formula": "NH4Cl", "space_group": "P-43m", "share_of_atoms": 0.333, "formation_energy_eV_per_atom": -0.706, "structure_is_from": "the Materials Project"}, {"formula": "CH4", "space_group": "I-43m", "share_of_atoms": 0.139, "formation_energy_eV_per_atom": -0.258, "structure_is_from": "the Materials Project"}, {"formula": "FeCl2·2H2O", "space_group": "C2/m", "share_of_atoms": 0.125, "formation_energy_eV_per_atom": -1.12, "structure_is_from": "the Materials Project"}, {"formula": "FeS2", "space_group": "Pnnm", "share_of_atoms": 0.042, "formation_energy_eV_per_atom": -0.57, "structure_is_from": "the Materials Project"}], "energy_above_that_mixture_meV_per_atom": 320}, "structure": {"cell": {"a": 9.541, "b": 9.809, "c": 10.598, "alpha": 94.07, "beta": 112.83, "gamma": 115.58}, "sites": [["N", "2i", 0.0951, 0.0444, 0.1947], ["N", "2i", 0.2194, 0.0652, 0.4352], ["H", "2i", -0.0025, 0.3774, 0.0854], ["H", "2i", 0.0602, 0.7226, 0.1672], ["H", "2i", 0.1295, 0.971, 0.9667], ["H", "2i", 0.1226, 0.1478, 0.9749], ["H", "2i", 0.1934, 0.0391, 0.5176], ["H", "2i", 0.2229, 0.1183, 0.2185], ["H", "2i", 0.203, 0.3988, 0.3551], ["H", "2i", 0.2036, 0.4857, 0.9567], ["H", "2i", 0.2387, 0.7342, 0.439], ["H", "2i", 0.2906, 0.8382, 0.0607], ["H", "2i", 0.3705, 0.7493, 0.6815], ["H", "2i", 0.3907, 0.0781, 0.7352], ["H", "2i", 0.4661, 0.4257, 0.8533], ["H", "2i", 0.4652, 0.4796, 0.6077], ["Fe", "2i", 0.3269, 0.6436, 0.2387], ["C", "2i", 0.0422, 0.02, 0.9512], ["C", "2i", 0.0706, 0.002, 0.3039], ["C", "2i", 0.1361, 0.417, 0.1319], ["C", "2i", 0.2, 0.7688, 0.2242], ["C", "2i", 0.2454, 0.4291, 0.2751], ["C", "2i", 0.2448, 0.4748, 0.0639], ["C", "2i", 0.2936, 0.7743, 0.368], ["C", "2i", 0.3105, 0.7076, 0.7497], ["C", "2i", 0.3213, 0.8306, 0.1684], ["C", "2i", 0.3914, 0.1395, 0.4587], ["C", "2i", 0.4206, 0.4937, 0.2947], ["C", "2i", 0.4205, 0.5222, 0.1646], ["C", "2i", 0.4758, 0.842, 0.4024], ["C", "2i", 0.4916, 0.8753, 0.2771], ["O", "2i", 0.4304, 0.1837, 0.3649], ["S", "2i", 0.1254, 0.1265, 0.7107], ["Cl", "2i", 0.1838, 0.4986, 0.6869], ["Cl", "2i", 0.1759, 0.7909, 0.7418], ["Cl", "2i", 0.4843, 0.7721, 0.9253]], "relaxed_in": "r²SCAN+rVV10", "before_relaxation": {"source": "a measured one from the Crystallography Open Database", "space_group": "P-1", "cell": {"a": 9.705, "b": 10.205, "c": 10.866, "alpha": 96.48, "beta": 111.58, "gamma": 116.2}, "sites": [["N", "2i", 0.0963, 0.043, 0.1911], ["N", "2i", 0.2178, 0.0665, 0.4252], ["H", "2i", 0.0181, 0.3778, 0.093], ["H", "2i", 0.0918, 0.7295, 0.1919], ["H", "2i", 0.1071, 0.9643, 0.9592], ["H", "2i", 0.12, 0.1282, 0.9784], ["H", "2i", 0.2, 0.0557, 0.4982], ["H", "2i", 0.2037, 0.108, 0.2091], ["H", "2i", 0.2059, 0.4024, 0.3381], ["H", "2i", 0.2093, 0.4782, 0.9771], ["H", "2i", 0.2524, 0.7368, 0.4382], ["H", "2i", 0.306, 0.8361, 0.0985], ["H", "2i", 0.364, 0.7323, 0.6882], ["H", "2i", 0.397, 0.0846, 0.7135], ["H", "2i", 0.4818, 0.4342, 0.8478], ["H", "2i", 0.4876, 0.4855, 0.6276], ["Fe", "2i", 0.3309, 0.6418, 0.2461], ["C", "2i", 0.0397, 0.0155, 0.9516], ["C", "2i", 0.0702, 0.0054, 0.2961], ["C", "2i", 0.1395, 0.4176, 0.1347], ["C", "2i", 0.2124, 0.7667, 0.2411], ["C", "2i", 0.2436, 0.4308, 0.2709], ["C", "2i", 0.2467, 0.4738, 0.0697], ["C", "2i", 0.3024, 0.7714, 0.379], ["C", "2i", 0.3094, 0.7033, 0.7507], ["C", "2i", 0.3325, 0.8268, 0.1892], ["C", "2i", 0.3892, 0.1422, 0.451], ["C", "2i", 0.4151, 0.4942, 0.2898], ["C", "2i", 0.419, 0.5225, 0.167], ["C", "2i", 0.4822, 0.8372, 0.4143], ["C", "2i", 0.4987, 0.8711, 0.2941], ["O", "2i", 0.4297, 0.1873, 0.3623], ["S", "2i", 0.1236, 0.1152, 0.7184], ["Cl", "2i", 0.1768, 0.5015, 0.6918], ["Cl", "2i", 0.1887, 0.7894, 0.7401], ["Cl", "2i", 0.4771, 0.7702, 0.9224]]}}, "measured": ["Measured at 183 K: a = 9.705 Å, b = 10.205 Å, c = 10.866 Å, α = 96.48°, β = 111.58° and γ = 116.20° (Duan et al., Acta Crystallographica E, 2005; COD 2205726). The relaxed volume is 6.8% smaller. In the measured cell, the relaxed fractional coordinates put every atom but H within 0.23 Å of its measured place, and every H within 0.39 Å. A measured place of H is often rough, above all where it was found with X-rays, which hardly see H and put it too near the atom that it is bonded to."], "notes_on_the_results": {"notes": ["DFT reaches this structure both by itself and after a learned potential has taken the relaxation's first steps. No distortion of lower symmetry was looked for, except any that an order of spins or orbitals brings, so the crystal may be unstable against one.", "Its volume ends 7% smaller than in the measured structure from which it began. The calculation leaves out thermal and zero-point expansion.", "The strongest bonds, judged by their lengths, form separate Fe₂C₂₆O₂N₄H₂₆S₂ and CHCl₃ groups, and the shortest contact between those is H–O at 1.99 Å. Between atoms other than H it is C–O at 2.99 Å.", "The formation energy is relative to N₂ molecules, H₂ molecules, ferromagnetic bcc Fe, graphite, O₂ molecules, orthorhombic S₈ and Cl₂ molecules.", "The FeS₂ in the mixture lies 7 meV per atom below its usual form, which is in space group Pa-3 (COD 7700358).", "No moments survive from a start with parallel spins.", "The band gap is direct, at the zone-boundary point k = (0, 0, 0.5). The valence bands are as high at the zone-boundary point k = (0, 0.5, −0.5), to within 0.01 eV. Here k is in the reciprocal axes of the conventional cell."]}, "run_times": {"relaxation_and_ground_state": ["The learned potential PET-OMat, first guess at the structure, which DFT may not use (72 atoms): 23 s on 4 vCPUs (Intel Xeon).", "r²SCAN+rVV10 single point, 2 runs (72 atoms, 12 k-points, spin-polarised): 31 to 38 s each on 16 vCPUs (Intel Xeon).", "r²SCAN+rVV10 relaxation, 5 runs (72 atoms): from 21 s (12 k-points, 2 steps) to 69 s (12 k-points, 14 steps) on 16 vCPUs (Intel Xeon), summing to 3.8 min.", "r²SCAN+rVV10 single point with band energies, 2 runs (72 atoms, 12 k-points): 23 s (bands at 29 k-points) and 49 s (bands at 70 k-points) on 16 vCPUs (Intel Xeon).", "Together these used 1.7 vCPU-hours."]}}